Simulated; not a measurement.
{"formula": "YGeSb", "space_group": "Cmcm", "property": "relaxed structure and formation energy", "method": {"name": "r²SCAN", "program": "dft", "known_error": "On compounds other than oxides and halides in our tests, it missed measured formation enthalpies by 0.06 eV per atom and volumes by 1.6% on average. Its competing phases and elements may have used any of our builds. Put on one zero, their energies agreed within 0.13 meV per atom in nine of ten, but about one magnetic run in fifty ended in another state."}, "notes": ["A learned potential took the relaxation's first steps, and DFT finished it. No distortion of lower symmetry was looked for, except any that an order of spins or orbitals brings, so the crystal may be unstable against one.", "The values with spin–orbit coupling rest on a further run, with no atom moved. All the others leave it out.", "The hull is built from a list of measured and predicted phases of these elements, in the same method. Most of those were relaxed by a learned potential and then loosely by DFT, which in a few left the potential's cell as it was.", "In our tests the cohesive energies of 22 transition metals missed by 0.4 eV per atom on average, and a compound carries its elements' errors in proportion.", "The states at the Fermi level are averaged over about 0.1 eV.", "The formation energy is relative to hcp Y (ferromagnetic in r²SCAN, unlike the real metal; the moments lower that metal by about 40 meV per Y atom), diamond Ge and rhombohedral Sb.", "Our list of phases has no other structure of this formula, so none was compared."], "structure": {"cell": {"a": 4.318, "b": 16.529, "c": 4.065}, "sites": [["Y", "4c", 0, 0.1, 0.25], ["Ge", "4c", 0, 0.4512, 0.25], ["Sb", "4c", 0, 0.7479, 0.25]], "relaxed_in": "r²SCAN", "before_relaxation": {"source": "a calculated one from the Alexandria database", "space_group": "Cmcm", "cell": {"a": 4.355, "b": 16.373, "c": 4.098}, "sites": [["Y", "4c", 0, 0.0988, 0.25], ["Ge", "4c", 0, 0.449, 0.25], ["Sb", "4c", 0, 0.7482, 0.25]]}}, "values": {"formation_energy_eV_per_atom": -0.791, "energy_above_hull_meV_per_atom": 142, "cohesive_energy_eV_per_atom": 4.31, "band_gap_eV": 0.0, "states_at_fermi_level_per_eV_per_atom": 0.25, "unenhanced_sommerfeld_coefficient_mJ_per_K2_per_mol_of_atoms": 0.6, "density_g_per_cm3": 6.49, "volume_Å3_per_atom": 24.18, "magnetic_order": "none", "formation_energy_with_spin_orbit_eV_per_atom": -0.791, "band_gap_with_spin_orbit_eV": 0.0, "states_at_fermi_level_with_spin_orbit_per_eV_per_atom": 0.26, "dimensions_of_bonding": 3, "is_polar": false, "nearest_neighbours_Å": {"Ge–Ge": 2.59, "Sb–Sb": 2.97, "Y–Ge": 3.08}, "neighbours": {"Y": "6 Ge (4 at 3.08 and 2 at 3.27 Å) and 4 Sb (2 at 3.23 and 2 at 3.26 Å)", "Ge": "2 Ge at 2.59 Å (103° apart) and 6 Y (4 at 3.08 and 2 at 3.27 Å)", "Sb": "4 Sb at 2.97 Å and 4 Y (2 at 3.23 and 2 at 3.26 Å)"}, "shortest_distances_of_other_pairs_Å": {"Ge–Sb": 3.87, "Y–Y": 3.88}, "lowest_mixture_of_other_formulas": [{"formula": "YSb", "space_group": "Fm-3m", "share_of_atoms": 0.667, "formation_energy_eV_per_atom": -1.399, "structure_is_from": "the Materials Project"}, {"formula": "Ge", "share_of_atoms": 0.333}], "energy_above_that_mixture_meV_per_atom": 142}, "notes_on_the_results": {"notes": ["No lower state came from starting with parallel spins.", "Its electrons could fill whole bands, but these overlap the next by at least 1.33 eV."]}, "run_times": {"relaxation_and_ground_state": ["The learned potential PET-MAD, first guess at the structure, which DFT may not use (6 atoms): 11 s on 4 vCPUs (AMD EPYC).", "r²SCAN single point, 5 runs (6 atoms): from 8 s (64 k-points, spin-polarised) to 16 s (280 k-points, spin-polarised, light settings) on 4 vCPUs (AMD EPYC), summing to 62 s.", "r²SCAN relaxation (6 atoms, 270 k-points, 5 steps): 20 s on 4 vCPUs (AMD EPYC).", "r²SCAN relaxation (6 atoms, 576 k-points, 5 steps): 10 s on 16 vCPUs (AMD EPYC).", "r²SCAN single point with band energies (6 atoms, 320 k-points, bands at 258 k-points): 10 s on 16 vCPUs (AMD EPYC).", "r²SCAN single point with density of states (6 atoms, 189 k-points, 1,512-point k-mesh for the density of states): 13 s on 4 vCPUs (AMD EPYC).", "r²SCAN+SOC single point with density of states (6 atoms, 189 k-points, 1,512-point k-mesh for the density of states): 20 s on 16 vCPUs (AMD EPYC).", "Together these used 18 vCPU-minutes."]}}